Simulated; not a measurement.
{"defect": "Si in place of Hf", "place": "0.1 Å into the amorphous SiO₂ from interface 3, the second interface of SiO₂ with HfO₂", "stack": "HfO₂/SiO₂ on Si(001)", "series": ["Si on the Hf site of amorphous HfO₂ in a stack of HfO₂/SiO₂ on Si(001), by its depth at interface 3, the second interface of SiO₂ with HfO₂"], "model": "The clean cell has 289 atoms and is 10.9 × 10.9 Å in the plane. It repeats 16 Å of Si, 6 Å of amorphous SiO₂, 10 Å of amorphous HfO₂ and 6 Å of amorphous SiO₂, with no vacuum. The cell is a periodic stack of 16 Å of Si(001), at its own r²SCAN lattice in the plane, and 10 Å of amorphous HfO₂, of about 9.5 g/cm³, with 6 Å of amorphous SiO₂ between them on each side. The channel's two faces have 24 Si–O and 4 Si–H bonds, and 2 Si–Si between their own atoms. The film has just enough oxygen to close every shell. The learned potentials NEP89 and PET-MAD melted the film and cooled it over about 160 ps, with restraints that kept the faces' chosen bonds, the layers and a small dipole, and kept it from crystallising. It was chosen from several such quenches for a clean gap and a weak field in the channel, in r²SCAN. r²SCAN made and undid 24 defects in it, to let it settle, and relaxed its atoms and its period. A real interface has many local structures, and this is only one model.", "method": "Plane-wave PAW DFT in our DFT code, with waves that fade out about a cutoff of 510 eV and end at 561, the one k-point (¼, ¼, ¼) and 0.01 eV of Gaussian smearing. The meta-GGA r²SCAN and the screened hybrid HSE06 each relaxed all the atoms, at a fixed lattice. The learned potential PET-MAD, which knows no charge, relaxed 40 starts near this site and proposed 11 forms. Rough neutral single points, and then the relaxed states' orbitals, suggested which charges could be stable with the Fermi level between about -1.6 and 2.7 eV on HSE06's scale below. No charge past ±4 was tried, nor past ±2 in a cell that differs from the clean one only by an O atom or an added H. r²SCAN relaxed the likeliest forms, and some that were built by rule, with the charge 0, −1 or −2. In each charge that it held, it also relaxed any new form among the lowest two that another learned potential found from those forms and 32 or more distortions. That search had two rounds, whose starts and forms are counted together, repeats included. The second had more and other distortions, and handed up to twice as many forms to r²SCAN. HSE06 relaxed the lowest of them and further starts, with the charge 0 or −1. Each charge's lowest state was then solved again, in every functional, with a free spin and a search for lower electronic states. A charge counts only if it stays at the defect. Its periodic images are removed by this study's own solution of Komsa and Pasquarello's model, with a Gaussian charge and a fitted dipole between layers of calculated permittivity, lined up at the far atoms. As a check, HSE06 relaxed each state again in a cell of twice the area, without that search. A layer's band edges are calculated apart, in the same functional on a k-mesh, and lined up by the potential at its inner atoms. They are the bulk material's, and lack a thin layer's confinement, though a monolayer's are those of the lone sheet. A crystal's have r²SCAN's shift from spin–orbit coupling, which nothing else has, and a glass's lie in the tails of its bands. No energy has vibrations or temperature.", "known_errors": "Against 10 measured levels of dangling bonds at Si and SiC under SiO₂, HSE06 was 0.58 eV off on average (28% of the gap). That failed our check, as it did no better between like cases than predicting no change. On Si its +1/0 levels were on average 0.31 eV too low (28%), and its 0/−1 levels 0.13 eV too high (12%). On SiC those of a C adatom over a second-layer C, which may not be the measured centre, were 2.01 eV too high (62%). Against 46 measured levels of main-group defects in bulk crystals, placed in the middle of such stacks' channels, HSE06 gave a value for 43, and was 0.13 eV off on average (7% of the gap). That missed our marks, but beat predicting no change between like cases. Against 24 measured levels of transition metals placed likewise, HSE06 was 0.18 eV off on average (13% of the gap). That passed our check. Against 9 measured levels in insulators, which are less surely assigned, HSE06 gave a value for 7, and was 0.54 eV off on average (8% of the insulator's calculated gap), mostly too low. That missed our marks, but beat predicting no change between like cases. Against 36 measured valence offsets at insulators, HSE06 was 0.73 eV off on average (36% of their size), mostly too low. That missed our marks, but beat predicting no change between like cases. HSE06's isotropic hyperfine couplings were a median of 22% from 9 measured ones. That missed our marks, but beat predicting no change between like cases. This stack's HSE06 barrier for holes from Si into amorphous SiO₂, as a mean over its interfaces, is 0.61 eV (14%) under the median of 4 laboratories' measurements. This stack's HSE06 barrier for holes from amorphous HfO₂ into amorphous SiO₂, as a mean over its interfaces, is 0.54 eV (53%) under the median of 2 laboratories' measurements. This stack's HSE06 barrier for electrons from the valence edge of Si into amorphous SiO₂, as a mean over its interfaces, is 0.63 eV (15%) under the median of 2 laboratories' measurements. A 4×4 k-mesh moved r²SCAN's formation energies of seven defects by up to 0.03 eV (about 1%) in a stack on Si that is 12 Å wide, and a Si vacancy's by 0.18 eV (about 5%) in one of 11 Å. The search for forms had one round unless the method says two, and it can miss a lower one, above all in a glass. After one round, a harder search put some charge over 0.1 eV lower in r²SCAN in 18 of 70 random defects, by 0.55 eV on average (19% of those formation energies) and up to 1.3. After two, a third round did so in 8 of 50 others, by 0.47 eV on average (23% of those formation energies) and up to 1.0. A state with fewer than two unpaired electrons had our DFT code's light search for lower electronic states, and its standard one lowered none of 180 such states. In 139 defects, VASP's r²SCAN levels on the same structures differed by 0.02 eV on average (0.8% of the first layer's HSE06 gap).", "notes": ["In HSE06's charge 0 the stack has rebonded well beyond the defect, and an atom over 5 Å away has moved by over 1 Å. Its energy and levels include that rearrangement.", "None of the other charges that were tried gave HSE06 a deep level in that range. This cell can't show a shallow level.", "The defect may have further levels in its own layer's wider gap, since a charge whose orbital lies in the bands of Si can't be kept on it here."], "conventions": "Edges, levels and orbitals count from each functional's own valence edge of Si, where that layer comes nearest to the defect. A formation energy has the Fermi level there, and exchanges atoms with Si and hcp Hf. A solid element has its r²SCAN structure, a dense k-mesh, and no spin unless it's Cr, Mn, Fe, Co or Ni. A hybrid's energy for a metal is a doubtful zero, as the program often warned there of an unstable state, and its search lowered Co and Ni by 0.1 to 0.3 eV an atom. Atoms keep their numbers in the clean stack. The near atoms' places count from the defect's centre, with z across the layers. Each is at its periodic image nearest that, so a bond may cross the cell's edge. An IAO charge is an atom's charge in our DFT code's intrinsic atomic orbitals.", "the_site_in_the_clean_stack_in_HSE06": {"atoms": [{"atom": "Hf278", "bonds_angstrom": ["O 1.962", "O 2.039", "O 2.093", "O 2.118", "O 2.236", "O 2.256", "O 2.397"], "iao_charge": 1.61}]}, "band_edges_eV": {"HSE06": {"Si": {"valence": 0.0, "conduction": 1.13}, "amorphous HfO₂": {"valence": -3.22, "conduction": 2.34}, "amorphous SiO₂": {"valence": -3.86, "conduction": 3.62}}, "HISS": {"Si": {"valence": 0.0, "conduction": 1.41}, "amorphous HfO₂": {"valence": -3.63, "conduction": 2.73}, "amorphous SiO₂": {"valence": -4.38, "conduction": 4.17}}, "TASK": {"Si": {"valence": 0.0, "conduction": 1.0}, "amorphous HfO₂": {"valence": -2.97, "conduction": 2.35}, "amorphous SiO₂": {"valence": -3.63, "conduction": 4.87}}, "r²SCAN": {"Si": {"valence": 0.0, "conduction": 0.76}, "amorphous HfO₂": {"valence": -2.72, "conduction": 1.73}, "amorphous SiO₂": {"valence": -3.27, "conduction": 3.09}}, "G₀W₀ from HSE06, in the bulk crystal, on HSE06's scale, with no like correction to the defect's levels": {"known_error": "G₀W₀'s edges aren't shown to be better than the hybrids'. It has no vertex terms or vibrations, its gap of Si is 1.41 eV, or 26% over the 1.12 measured at room temperature, and a start from r²SCAN made seven crystals' gaps 6 to 15% narrower.", "Si": {"valence": -0.55, "conduction": 0.86}}}, "lowest held charges as the Fermi level rises through the gap of Si": {"HSE06": ["0"], "HISS": ["0"], "TASK": ["0"], "r²SCAN": ["0"]}, "charge_states": [{"charge": "0", "formation_energy_eV": {"HSE06": 3.13, "HISS": 3.3, "r²SCAN": 3.23}, "in_HSE06": {"net_spin_moment_mu_B": 0, "atoms": [{"atom": "Si290", "bonds_angstrom": {"O157": 1.696, "O191": 1.709, "O226": 1.742, "O184": 1.75, "O235": 1.767}, "iao_charge": 1.71}, {"atom": "Hf123", "bonds_angstrom": {"O265": 2.034, "O218": 2.057, "O142": 2.095, "O261": 2.095, "O270": 2.175, "O247": 2.227}, "iao_charge": 1.58, "iao_charge_in_the_clean_stack": 1.61}, {"atom": "O193", "bonds_angstrom": {"Hf174": 1.929, "Hf204": 2.0}, "bond_angles_degrees": [136.6], "iao_charge": -0.75, "iao_charge_in_the_clean_stack": -0.78}, {"atom": "O192", "bonds_angstrom": {"Si166": 1.604, "Si198": 1.62}, "bond_angles_degrees": [152.9], "iao_charge": -0.93, "iao_charge_in_the_clean_stack": -0.91}, {"atom": "Hf266", "bonds_angstrom": {"O145": 1.946, "O155": 1.968, "O184": 2.015, "O187": 2.08, "O219": 2.096}, "iao_charge": 1.65, "iao_charge_in_the_clean_stack": 1.65}], "new_bonds_angstrom": {"Hf126–O207": 2.31, "O157–Si290": 1.7, "O162–Hf206": 2.56, "O184–Si290": 1.75, "O191–Si290": 1.71, "Hf204–O227": 2.79, "O226–Si290": 1.74, "O235–Si290": 1.77}, "broken_bonds_angstrom": {"Hf123–O193": 3.53, "O192–Hf266": 4.05}, "largest_move_of_a_host_atom_angstrom": {"within 5 Å": 1.12, "beyond": 1.63}, "included_correction_for_periodic_images_eV": 0.0, "near_atoms_angstrom": {"Si290": [0.0, 0.0, 0.0], "O157": [0.07, 0.07, 1.69], "O191": [-1.44, -0.82, -0.42], "O226": [0.48, 0.03, -1.67], "O184": [-0.25, 1.73, -0.05], "O235": [0.81, -1.57, -0.04], "Hf202": [-0.38, -2.18, -1.89], "Si222": [-3.01, -0.38, -0.16], "Si203": [-0.06, 1.18, 2.92], "Hf266": [1.32, 2.81, 0.61], "O186": [-3.02, 1.07, 0.46], "Si181": [2.18, -2.37, 0.33], "O145": [2.87, 1.63, 0.6], "O248": [-2.25, 1.72, -2.12], "Hf170": [-2.23, 2.77, -0.2], "O155": [0.82, 2.46, 2.48], "O209": [2.81, -1.7, 1.66], "O219": [1.72, 3.43, -1.35], "Si198": [4.41, 1.13, 0.67], "O187": [0.65, 4.77, 0.52], "Hf204": [2.97, 3.41, -2.92], "O192": [5.31, 2.34, 0.09], "O261": [-3.31, 2.64, -4.24], "O247": [-5.28, 0.93, -3.7], "Si166": [-5.35, 3.63, -0.84], "O218": [-3.55, 0.72, -5.69], "O193": [3.15, 4.23, -4.74], "O142": [4.16, 1.19, -5.84], "Hf123": [-4.94, 2.22, -5.49], "O270": [-4.89, 4.4, -5.53], "Hf174": [4.31, -5.38, -5.58], "O265": [-4.64, 2.17, -7.5]}}, "change of HSE06's formation energy in a cell of twice the area, eV": 0.11, "higher_forms_without_the_electronic_search": {"r²SCAN": [{"eV_higher": 0.47, "net_spin_moment_mu_B": 0, "new_bonds_angstrom": {"O145–Si290": 1.74, "O157–Si290": 1.7, "O184–Si290": 1.78, "O226–Si290": 1.75, "O235–Si290": 1.77}}, {"eV_higher": 1.27, "net_spin_moment_mu_B": 0, "new_bonds_angstrom": {"Hf126–O207": 2.36, "O157–Si290": 1.68, "O162–Hf206": 2.7, "O184–Si290": 1.81, "O191–Si290": 1.71, "O193–Hf283": 2.67, "Hf204–O227": 2.78, "Si222–O248": 1.71, "O226–Si290": 1.72, "O235–Si290": 1.78}, "broken_bonds_angstrom": {"Hf123–O193": 3.59, "O192–Hf266": 4.01, "Si222–O258": 2.69}}]}}], "to_add_to_HSE06's_formation_energies_eV": {"with Hf from amorphous HfO₂ that is in equilibrium with the element O": -10.39, "with Si from amorphous SiO₂ that is in equilibrium with the element O": 8.58}, "charges_tried_and_not_held": {"HSE06": {"−1": "an electron lay in the stack's own empty states, wholly or in part"}, "r²SCAN": {"−1": "an electron lay in the stack's own empty states, wholly or in part", "−2": "an electron lay in the stack's own empty states, wholly or in part"}}, "agreement_of_the_functionals": {"formation_energies_of_one_sign": "1 of 1"}, "run_times": ["r²SCAN relaxation in our DFT code, 10 runs (289 atoms): 156 to 1,067 s each on 16 vCPUs (AMD EPYC, Intel Xeon).", "search of the defect's forms with the learned potential PET-MAD, 2 runs (289 atoms): 280 to 396 s each on 16 vCPUs (Intel Xeon).", "r²SCAN single point with a search for lower states in our DFT code, 2 runs (289 atoms): 184 to 256 s each on 32 vCPUs (AMD EPYC).", "r²SCAN rough single points on the proposed forms in our DFT code, 3 runs (289 atoms): 68 to 316 s each on 16 vCPUs (AMD EPYC, Intel Xeon).", "relaxations with a learned potential, and not DFT, 2 runs (289 atoms): 9 to 10 s each on one shared H100.", "HSE06 relaxation in our DFT code, 4 runs (289 atoms): 481 to 4,988 s each on 32 vCPUs (AMD EPYC, Intel Xeon).", "HSE06 single point with a search for lower states in our DFT code, 2 runs (289 atoms): 74 to 83 s each on one H100.", "HISS single point with a search for lower states in our DFT code (289 atoms): 93 s on one H100.", "HISS single point with a search for lower states in our DFT code (289 atoms): 100 s on one H200.", "TASK single point with a search for lower states in our DFT code (289 atoms): 26 s on one H100.", "TASK single point with a search for lower states in our DFT code (289 atoms): 215 s on 32 vCPUs (AMD EPYC).", "r²SCAN relaxation in our DFT code (289 atoms): 27 s on one H100.", "HSE06 relaxation in our DFT code (578 atoms): 81 s on one H200.", "HSE06 relaxation in our DFT code (578 atoms): 98 s on one H100."]}